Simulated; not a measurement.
{"formula": "PtH2Br4", "space_group": "P-1", "property": "relaxed structure and formation energy", "method": {"name": "r²SCAN+rVV10", "program": "our DFT code", "known_error": "On molecular and organic crystals with hydrogen in our tests, none with a Hubbard U, it put 14 formation energies 0.1 eV per atom below their measured enthalpies, and made volumes 5% too small, on average. Its competing phases and elements may have used any of our builds. Put on one zero, their energies agreed within 0.13 meV per atom in nine of ten, but about one magnetic run in fifty ended in another state."}, "notes": ["DFT took every step of the relaxation. No distortion of lower symmetry was looked for, except any that an order of spins or orbitals brings, so the crystal may be unstable against one.", "The values with spin–orbit coupling rest on a further run, with no atom moved. All the others leave it out. In our tests on six compounds, our DFT code and VASP differed by 0.01 eV per atom on average in the coupling's effect on the formation energy.", "The hull is built from a list of measured and predicted phases of these elements, in the same method. Most of those were relaxed by a learned potential and then loosely by DFT, which in a few left the potential's cell as it was.", "In our tests the cohesive energies of 22 transition metals missed by 0.4 eV per atom on average, and a compound carries its elements' errors in proportion.", "The formation energy leaves out zero-point energy, which matters with so much hydrogen.", "A label such as Br1 counts that element's sites, in the structure's order.", "The formation energy is relative to fcc Pt, H₂ molecules and solid Br₂.", "Our list of phases has no other structure of this formula, so none was compared.", "In our tests on compounds of Rh, Ir, Pd, Pt or Au with oxygen or a halogen, the gap in r²SCAN+rVV10 was typically 30 to 50% narrower than HSE06's, which may itself be too wide.", "With spin–orbit coupling a gap in r²SCAN+rVV10 is usually too narrow, so it needn't be nearer the real one than the gap without."], "caution": "Some of these results are doubtful; see the notes after them.", "values": {"formation_energy_eV_per_atom": -0.211, "energy_above_hull_meV_per_atom": 65, "cohesive_energy_eV_per_atom": 2.6, "band_gap_eV": 1.75, "gap_is_direct": false, "least_direct_gap_eV": 1.84, "density_g_per_cm3": 5.28, "volume_Å3_per_atom": 23.24, "magnetic_order": "none", "formation_energy_with_spin_orbit_eV_per_atom": -0.197, "band_gap_with_spin_orbit_eV": 1.59, "least_direct_gap_with_spin_orbit_eV": 1.72, "dimensions_of_bonding": 1, "is_polar": false, "nearest_neighbours_Å": {"H–Br": 1.67, "Pt–Br": 2.44}, "neighbours": {"Pt": "4 Br at 2.44 Å [PtBr₄ square]", "H": "2 Br at 1.67 and 1.74 Å (174° apart)", "Br1": "1 H at 1.74 Å and 1 Pt at 2.44 Å", "Br2": "1 H at 1.67 Å and 1 Pt at 2.44 Å"}, "lowest_mixture_of_other_formulas": [{"formula": "HBr", "space_group": "Cmc2_1", "share_of_atoms": 0.571, "formation_energy_eV_per_atom": -0.264, "structure_is_from": "the Materials Project"}, {"formula": "PtBr3", "space_group": "R-3", "share_of_atoms": 0.286, "formation_energy_eV_per_atom": -0.322, "structure_is_from": "the Materials Project"}, {"formula": "PtBr", "space_group": "R-3m", "share_of_atoms": 0.143, "formation_energy_eV_per_atom": -0.238, "structure_is_from": "Alexandria"}], "energy_above_that_mixture_meV_per_atom": 65}, "structure": {"cell": {"a": 4.242, "b": 5.67, "c": 7.76, "alpha": 61.88, "beta": 82.21, "gamma": 90.08}, "sites": [["Pt", "1a", 0, 0, 0], ["H", "2i", 0.0139, 0.3438, 0.2384], ["Br", "2i", 0.2095, 0.9447, 0.7141], ["Br", "2i", 0.2471, 0.5992, 0.2148]], "relaxed_in": "r²SCAN+rVV10", "before_relaxation": {"source": "a calculated one from the Alexandria database", "space_group": "P-1", "cell": {"a": 5.176, "b": 5.48, "c": 7.556, "alpha": 73.69, "beta": 76.5, "gamma": 89.33}, "sites": [["Pt", "1a", 0, 0, 0], ["H", "2i", 0.0217, 0.4136, 0.231], ["Br", "2i", 0.1893, 0.8507, 0.7218], ["Br", "2i", 0.2285, 0.6737, 0.1942]]}}, "notes_on_the_results": {"notes": ["The crystal's relaxation moved far from the starting structure.", "The strongest bonds, judged by their lengths, form chains, and the shortest contact between those is H–Br at 3.52 Å. Between atoms other than H it is Pt–Br at 3.62 Å.", "Started from a learned potential's guess instead, DFT relaxes the crystal into another form, which isn't clearly lower.", "No moments survive from a start with parallel spins.", "The band gap is indirect, from the zone-boundary point k = (0.5, 0.5, 0.5) to the zone-boundary point k = (0, 0.5, 0). The least direct gap lies at the zone-boundary point k = (0, 0.5, 0). Here k is in the reciprocal axes of the conventional cell."]}, "run_times": {"relaxation_and_ground_state": ["The learned potential PET-MAD, first guess at the structure, which DFT may not use (7 atoms): 12 s on 4 vCPUs (AMD EPYC).", "Our DFT code, r²SCAN+rVV10 single point, 3 runs (7 atoms): from 11 s (45 k-points) to 17 s (54 k-points, spin-polarised) on 4 vCPUs (Intel Xeon), summing to 42 s.", "Our DFT code, r²SCAN+rVV10 relaxation, 7 runs (7 atoms): from 7 s (48 k-points, 7 steps) to 19 s (60 k-points, 14 steps) on 16 vCPUs (Intel Xeon), summing to 96 s.", "Our DFT code, r²SCAN+rVV10 single point with band energies (7 atoms, 60 k-points, bands at 225 k-points): 8 s on 16 vCPUs (Intel Xeon).", "Our DFT code, r²SCAN+rVV10 single point with band energies, 2 runs (7 atoms, 60 k-points): 6 s (bands at 60 k-points) and 8 s (bands at 67 k-points) on 4 vCPUs (AMD EPYC).", "Our DFT code, r²SCAN+rVV10+SOC single point with band energies, 2 runs (7 atoms, 45 k-points): 8 s (bands at 11 k-points) and 13 s (with a search for the band edges over many further k-points) on 16 vCPUs (Intel Xeon).", "Together these used 38 vCPU-minutes."]}}